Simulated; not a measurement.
{"formula": "La3YS6", "space_group": "R-3", "property": "large polarons", "method": {"name": "r²SCAN+rVV10, by Fröhlich's model and Feynman's solution of it, from the band masses, the Born charges and the vibrations at Γ, with the response to a field in r²SCAN", "program": "dft", "known_error": "In our tests on six simple semiconductors and halides, the electrons' coupling lay within 20% of the value that follows from measurements in five (listed by Devreese, arXiv:cond-mat/0004497) and was half of it in CuCl (whose measured phonon we took from memory), and holes, edges of d or f bands and compounds of Pb, Bi or Po weren't tested."}, "notes": ["Masses are in electron masses, at the polar phonons' energy from each band edge, and α is the Fröhlich coupling. The model leaves out short-range forces, which can trap a carrier whatever its α.", "The remaining notes are on the crystal's structure and ground state.", "The gap in r²SCAN+rVV10 is typically 20 to 30% too narrow, by our tests."], "structure": {"cell": {"a": 11.959, "c": 13.935}, "sites": [["La", "18f", 0.0475, 0.2698, 0.2012], ["Y", "3a", 0, 0, 0], ["Y", "3b", 0, 0, 0.5], ["S", "18f", 0.0242, 0.2083, 0.4003], ["S", "18f", 0.0308, 0.1909, 0.8807]], "relaxed_in": "r²SCAN+rVV10", "starting_structure": "a calculated one from the Alexandria database"}, "values": {"electron_frohlich_coupling": 3.41, "electron_polaron_binding_meV": 136, "electron_polaron_mass_m_e": null, "hole_frohlich_coupling": 2.5, "hole_polaron_binding_meV": 98, "hole_polaron_mass_m_e": 2.9, "mean_longitudinal_polar_phonon_meV": 38}, "ground_state": {"method": "r²SCAN+rVV10", "program": "dft", "energy_above_hull_meV_per_atom": 64, "magnetic_order": "none"}, "notes_on_the_results": {"notes": ["ε∞ is 5.34 and ε₀ is 13.0, and 1/ε∞ − 1/ε₀, as a mean over directions, is 0.110. The longitudinal polar modes that screen most lie between 30 and 42 meV.", "Electrons, at Γ: the conductivity mass is 2.6, and α uses ⟨√m⟩² = 2.6, over 2 bands. Summed over the polar modes, α is 3.41, and with a mean phonon of 38 meV the length √(ħ/2mω) is 6.1 Å. The polaron is bound by 136 meV, and its mass is 6.1. With the band's anisotropy, the coupling adds to the polaron's mass, to first order, as α = 3.85 would in a round band. The bands' mixing, which is left out, would make the polaron heavier. By direction and band, the masses run from about 0.81 to 15 or more, so one mass stands for them only roughly. The band is no ellipsoid, and by a rough estimate its warping could change the polaron's mass by over a fifth. So the polaron's mass counts as no value.", "Holes, at Γ: the conductivity mass is 1.7, and α uses ⟨√m⟩² = 1.4, over 2 bands. Summed over the polar modes, α is 2.50, and with a mean phonon of 38 meV the length √(ħ/2mω) is 8.5 Å. The polaron is bound by 98.0 meV, and its mass is 2.9. With the band's anisotropy, the coupling adds to the polaron's mass, to first order, as α = 2.77 would in a round band. The bands' mixing, which is left out, would make the polaron heavier. By direction and band, the masses run from about 0.44 to 4.4 or more, so one mass stands for them only roughly.", "Each band within 0.12 eV of an edge is calculated out to 0.4 Å⁻¹ from it, and interpolated smoothly between the calculated directions. The conductivity mass is from the carriers' mean squared speed in those bands, by Boltzmann's weights. Their kT is set to two fifths of the phonons' energy, so that a parabolic band's current would be carried at that energy.", "For the coupling and the range of masses, a band is taken as a parabola in each direction, which understates α and the polaron's mass where it flattens further out. Where it doesn't reach the phonons' energy, the parabola is fitted where it comes nearest to that, and is rough. In the coupling, a split-off band counts by its Boltzmann factor at 300 K, or is left out if it's over 0.04 eV away and flat in some direction. A polaron's mass is the conductivity mass times the factor that Feynman's whole solution gives for the ellipsoid that best fits its band."]}, "run_times": {"this_property": ["r²SCAN+rVV10 finite-difference Γ-point phonons with their ground state (20 atoms, 3×3×3 k-mesh): 2.7 min on 16 vCPUs (AMD EPYC).", "r²SCAN DFPT permittivity and Born charges with their ground state (20 atoms, 3×3×3 k-mesh, further k-points of its own for the field's response): 26 s on 16 vCPUs (AMD EPYC).", "r²SCAN+rVV10 single point with band energies (20 atoms, 3×3×3 k-mesh, bands at 77 k-points): 26 s on 16 vCPUs (AMD EPYC).", "Together these used 57 vCPU-minutes."]}}